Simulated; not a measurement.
{"formula": "PrIr2B2", "space_group": "Fddd", "property": "plasma frequency and Fermi velocity", "method": {"name": "r²SCAN", "program": "Our DFT code and BoltzTraP2 26.3.1", "known_error": "In our tests on 28 metals, its plasma frequencies missed the measured ones by 13% in the median and were mostly too high, most of all in the magnets Fe and FeSn, at 1.7 and 2.6 times the measured."}, "notes": ["BoltzTraP2 interpolated the bands from 636 irreducible k-points. The sums over the Fermi surface are at 300 K, without spin–orbit coupling. The plasma frequency is Drude's, unscreened. All electrons are taken to have one mean free path λ, which isn't calculated. Correlations that make electrons heavier are left out.", "The remaining notes are on the crystal's structure and ground state.", "Pr is calculated as trivalent, with its 4f electrons held in the core, so their moment and levels are left out. Its PAW file is pslibrary's, regenerated with an added f projector that was set by agreement with VASP.", "The ground state's values with spin–orbit coupling are our DFT code's without it, plus the changes that VASP finds in r²SCAN, since our DFT code can't add it with our PAW files that hold 4f electrons in the core."], "structure": {"origin_choice": 2, "cell": {"a": 6.072, "b": 9.417, "c": 10.595}, "sites": [["Pr", "8a", 0.125, 0.125, 0.125], ["Ir", "16g", 0.125, 0.125, 0.4947], ["B", "16f", 0.125, 0.4469, 0.125]], "relaxed_in": "r²SCAN", "starting_structure": "a calculated one from the Materials Project"}, "values": {"plasma_frequency_eV": 3.87, "rms_fermi_velocity_1e5_m_per_s": 4.55, "resistivity_times_mean_free_path_1e-16_ohm_m2": 16.3, "lowest_plasma_frequency_eV": 3.19, "highest_plasma_frequency_eV": 4.74, "resistivity_times_mean_free_path_along_best_axis_1e-16_ohm_m2": 11.7, "resistivity_times_mean_free_path_along_worst_axis_1e-16_ohm_m2": 22.5}, "ground_state": {"method": "r²SCAN", "program": "our DFT code", "energy_above_hull_meV_per_atom": 0, "magnetic_order_without_4f_moments": "none"}, "notes_on_the_results": {"notes": ["The plasma frequency is 4.74 eV along a, 3.51 along b and 3.19 along c, with a root mean square of 3.87. On their own k-mesh, these sums have 0.42 states per eV and atom at the Fermi level.", "The resistivity times λ is 11.7 × 10⁻¹⁶ Ω m² along a, 18.6 along b and 22.5 along c, with a harmonic mean of 16.3."]}, "run_times": {"this_property": ["Our DFT code, r²SCAN single point with band energies, 5 runs (10 atoms, 7×7×7 k-mesh): from 8 s (bands at 99 k-points) to 13 s (bands at 320 k-points) on 16 vCPUs (AMD EPYC), summing to 55 s.", "BoltzTraP2, band interpolation and Boltzmann transport, 3 runs (10 atoms, 5 bands): from 5 s (99 irreducible k-points) to 7 s (636 irreducible k-points) on 4 vCPUs (AMD EPYC), summing to 18 s.", "Together these used 16 vCPU-minutes."]}}